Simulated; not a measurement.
{"formula": "NdCo2P2", "space_group": "I4/mmm", "property": "magnetic moments under pressure", "method": {"name": "r²SCAN, from cells of slightly less and more volume with the shape and atoms relaxed, at 0 K", "program": "our DFT code", "known_error": "In our tests of r²SCAN on three strongly magnetic metals, the net moment's fall with pressure was within 12% of the measured one in two of them, but three times too small in YFe₂, and in 29 crystals whose d ln m/d ln V was 1 or more, another meta-GGA found no magnetic order in half, and typically differed by a factor of two in the rest; none of those tests used our PAW files with 4f in the core."}, "notes": ["The remaining notes are on the crystal's structure and ground state.", "Nd is calculated as trivalent, with its 4f electrons held in the core, so their moment and levels are left out. Its PAW file is pslibrary's, regenerated with an added f projector that was set by agreement with VASP.", "r²SCAN can give a metal moments that are too large, or that the real one lacks, and can choose the wrong order."], "caution": "Some of these results are doubtful; see the notes after them.", "values": {"log_moment_slope_with_log_volume": null, "hydrostatic_bulk_modulus_GPa": null}, "structure": {"cell": {"a": 3.88, "c": 9.846}, "sites": [["Nd", "2a", 0, 0, 0], ["Co", "4d", 0, 0.5, 0.25], ["P", "4e", 0, 0, 0.361]], "relaxed_in": "r²SCAN", "starting_structure": "a calculated one from the Materials Project"}, "ground_state": {"method": "r²SCAN", "program": "our DFT code", "energy_above_hull_meV_per_atom": 0, "magnetic_order_without_4f_moments": "ferromagnetic", "kind_of_order_is_decided_in_this_method": false}, "notes_on_the_results": {"notes": ["Under pressure the cell's shape doesn't follow smoothly, so the numbers that follow may be far off, and don't count as results. With 2% less and more volume (steps of 0.02 in ln V), and the shape and atoms relaxed, in the same magnetic order, the pressure changes by +1.87 and −1.46 GPa, which is a bulk modulus of 83.3 GPa. Each 1% of volume changes a by 0.08% and c by 0.84%. The integral of the spin density's size, which is 0.42 μB per atom, changes by −0.99% when squeezed and by +1.31% when stretched, so d ln m/d ln V is 0.58. The net moment changes by −0.034 and +0.043 μB per formula unit.", "The remaining notes are on the crystal's structure and ground state.", "Learned potentials relaxed some other structures of this formula and put them higher, and DFT didn't calculate them, so one may still be lower.", "The magnetic order is undecided, since the lowest states are too close to rank with confidence."]}, "run_times": {"this_property": ["Our DFT code, r²SCAN relaxation in a fixed cell, 7 runs (5 atoms, 1,200 k-points, spin-polarised): from 8 s (1 step) to 12 s (3 steps) on 16 vCPUs (AMD EPYC), summing to 76 s."]}}